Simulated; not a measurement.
{"material": "amorphous SiO₂/largely crystalline HfO₂ with an oxide layer of 50% Ce and 50% Mg", "family": "dipole layers between amorphous silica and largely crystalline hafnia", "design": {"dopant": "Ce", "codopant": "Mg", "share": 50}, "added_cations_1e14_per_cm2": {"Ce": 3.63, "Mg": 3.63}, "method": "Learned potentials made this structure. NEP89 quenched the two films, and PET-MAD relaxed them, and then, with every mass set to 25 u, melted the middle of the stack at 5000 K, held it at 3200 K for 4.5 ps, cooled it to 1400 K in 9 ps and then to 100 K, and relaxed it. r²SCAN at 500 eV (PAW, Γ point, dipole correction) then relaxed it for up to 12 steps, towards 0.12 eV/Å. Atoms tagged 0 stayed where the potentials put them, and those tagged 2 moved as one body. The undoped stacks' and crystalline oxides' values were calculated beforehand in the DFT code, with the same PAW files. A threshold shift is the vacuum step of a blank, which is the same stack with a layer of HfO₂, less this stack's.", "check_against_measurements": "This method missed its check: for six elements, differences between mean shifts were 0.32 V off, where 0.25 was allowed and predicting no change gives 0.44. That supports a large change's direction, and not its size. The other quantities are unchecked. No measured shift was compared for Ce.", "limits": "There is no silicon channel, gate metal or fixed charge, and the layer was put at the interface by hand. The potentials have no explicit long-range electrostatics. PET-MAD's energies favour large dipoles more than r²SCAN's do, so it probably exaggerates differences between layers. The slab's free faces can set its gap. The melt's height is fixed by an assumed volume for each oxide, which the added thickness mostly repeats.", "note": "This is one small glass. Its step scatters from glass to glass by 0.6 to 1.2 V, depending on the layer, so only the mean of many is a prediction. A state's shares are as the DFT code divides it among the atoms, and another division would give other shares.", "zero_of_the_shifts": "The blank only adds HfO₂ to HfO₂, which should shift nothing, yet its vacuum step lies 0.26 ± 0.05 V from that of the stack with no layer, for an unknown cause. So the zero of these shifts is unsure by about that much, and those from the blank were mostly more negative than the measured ones.", "threshold_shift_of_all_cells_V": {"mean": -0.422, "standard_error": 0.064, "cells": 125, "mean_from_the_stack_with_no_layer": -0.147}, "r2SCAN": {"vacuum_step_hafnia_less_silica_eV": 0.002, "slab_gap_eV": 0.217, "highest_filled_state_shares": {"O": 0.94, "Si": 0.01, "Hf": 0.02, "Ce": 0.02, "Mg": 0.01}, "lowest_empty_state_shares": {"O": 0.03, "Si": 0.0, "Hf": 0.0, "Ce": 0.97, "Mg": 0.0}, "threshold_shift_V": -1.925, "largest_force_left_eV_per_angstrom": 0.043, "dopants": {"Ce": {"effective_coordination_number": 4.4, "oxygen_bond_angstrom": 2.196, "share_of_its_oxygens_on_Si": 0.56, "share_of_its_oxygens_on_Hf": 0.5}, "Mg": {"effective_coordination_number": 4.08, "oxygen_bond_angstrom": 2.012, "share_of_its_oxygens_on_Si": 0.47, "share_of_its_oxygens_on_Hf": 0.47}}, "Si_O_Si_bridges": 39, "oxygens_on_one_Si": 17, "O_O_bonds": 0}, "structure_from_the_learned_potentials": {"cell_angstrom": [10.5, 10.5, 29.0], "elements": "O O O O O Si O Si O O O O Si O Si O Si O Si O O O O Si O Si Si Si O Si O O O Si O Si Si O Si Si O O Si O O Si O Si O O O O O O O Si Si O O O O Si O O O O O O Si O O Si O O O O Hf O Hf Hf Hf Hf O O O O O O O Hf O O O O O O Hf O Hf Hf O O O O O O Hf O O O O Hf O Hf O O O Hf O Hf O O O O Hf O O O O O Hf Hf Hf O O Hf Hf O O Hf O Hf Hf Hf O Ce O O Mg O Mg Ce O Ce O O Ce O Mg O O O Mg O", "tags": "11101000101010011001111111101001000111111101001000110011101000000100001011211122222121222121112122121111212211212121222222112212221211111211211211111111111111111111", "positions_angstrom": [[3.384, 2.096, 9.71], [2.585, 7.351, 9.744], [3.327, 6.79, 11.882], [7.817, 4.798, 8.118], [9.953, 4.445, 13.094], [1.522, 1.25, 6.367], [5.402, 3.393, 7.861], [4.64, 0.647, 6.498], [9.376, 8.135, 19.493], [2.52, 8.545, 5.547], [4.117, 5.05, 9.857], [1.077, 5.396, 6.847], [4.284, 0.703, 9.59], [9.558, 6.74, 8.079], [8.636, 4.002, 6.961], [9.524, 0.979, 9.418], [1.792, 7.26, 11.345], [3.071, 0.876, 6.253], [10.462, 2.067, 8.72], [1.015, 8.62, 11.389], [0.953, 5.934, 11.506], [7.443, 6.78, 9.559], [1.329, 1.032, 11.333], [9.922, 5.498, 11.911], [0.888, 1.903, 14.019], [8.211, 0.103, 13.741], [6.336, 1.938, 14.961], [1.106, 8.886, 6.264], [6.661, 7.14, 12.138], [4.436, 5.568, 5.866], [0.708, 10.421, 5.804], [0.813, 3.019, 9.758], [4.964, 9.688, 5.864], [10.241, 6.297, 6.659], [1.336, 2.779, 5.761], [0.251, 9.131, 16.642], [4.022, 6.588, 10.382], [4.858, 2.514, 14.589], [2.034, 2.367, 10.578], [1.903, 1.639, 12.812], [5.188, 7.652, 10.175], [9.294, 5.196, 10.396], [2.011, 4.146, 6.394], [9.162, 0.559, 12.548], [1.316, 8.785, 7.891], [4.153, 4.334, 8.345], [2.438, 3.016, 12.022], [5.995, 3.208, 6.336], [0.04, 7.7, 5.881], [4.352, 5.691, 7.486], [9.217, 6.9, 12.458], [6.708, 0.842, 13.679], [7.597, 3.036, 6.231], [9.241, 5.176, 5.992], [3.044, 10.078, 9.574], [7.876, 7.353, 13.242], [6.783, 7.77, 10.619], [9.753, 3.099, 7.702], [1.18, 9.455, 15.425], [5.626, 4.54, 5.472], [3.855, 8.33, 7.786], [4.02, 8.399, 6.156], [4.667, 7.1, 5.42], [5.421, 1.825, 5.732], [1.115, 1.322, 7.912], [5.125, 0.443, 10.887], [2.792, 3.655, 7.747], [5.012, 0.698, 8.082], [2.661, 8.774, 8.808], [3.067, 4.83, 5.352], [4.958, 8.872, 13.782], [8.626, 5.834, 9.047], [0.07, 10.439, 17.715], [3.853, 8.012, 18.106], [2.223, 1.959, 23.647], [3.039, 0.652, 13.379], [3.945, 9.465, 19.533], [5.722, 5.504, 19.929], [7.473, 8.356, 23.22], [2.221, 5.77, 22.125], [0.473, 8.358, 23.223], [0.473, 3.106, 23.222], [7.473, 6.883, 21.832], [5.026, 5.212, 15.252], [0.472, 9.608, 21.638], [7.438, 7.827, 18.006], [0.473, 1.635, 21.832], [5.724, 7.212, 23.646], [0.473, 4.358, 21.64], [5.763, 1.434, 18.271], [9.221, 9.65, 23.593], [5.723, 8.233, 19.744], [2.265, 5.446, 20.064], [2.047, 4.602, 15.3], [9.222, 1.959, 23.646], [7.229, 5.364, 17.773], [3.973, 8.356, 23.223], [7.472, 1.634, 21.832], [9.195, 1.53, 18.392], [5.722, 5.77, 22.124], [5.614, 7.785, 16.3], [2.28, 3.044, 19.352], [2.103, 0.24, 19.896], [4.574, 3.055, 17.635], [2.222, 7.21, 23.648], [9.284, 0.211, 20.011], [5.722, 0.521, 22.122], [9.222, 7.21, 23.648], [5.708, 2.921, 19.817], [9.314, 5.24, 16.179], [3.97, 4.356, 21.641], [0.529, 9.348, 19.566], [7.472, 9.607, 21.636], [2.283, 6.772, 18.538], [3.971, 9.606, 21.639], [9.254, 2.928, 19.872], [2.22, 9.651, 23.596], [2.222, 0.521, 22.123], [0.473, 6.884, 21.833], [9.223, 0.522, 22.121], [5.722, 1.96, 23.647], [5.722, 4.402, 23.598], [7.558, 10.484, 18.069], [9.075, 5.458, 19.748], [7.472, 3.106, 23.223], [3.973, 1.634, 21.833], [9.384, 8.244, 16.46], [3.972, 6.883, 21.836], [7.47, 4.357, 21.639], [2.22, 4.401, 23.599], [5.585, 6.848, 18.25], [9.223, 5.771, 22.124], [7.429, 4.083, 19.479], [4.012, 0.373, 18.12], [7.328, 6.612, 14.538], [3.719, 3.525, 15.878], [4.03, 4.081, 19.468], [9.222, 4.4, 23.596], [2.182, 8.172, 20.003], [9.131, 6.488, 17.889], [5.723, 9.652, 23.596], [0.49, 4.051, 19.425], [7.579, 9.182, 19.611], [3.973, 3.106, 23.224], [7.532, 2.591, 18.037], [7.239, 9.203, 16.169], [3.867, 5.507, 17.981], [0.119, 2.792, 17.725], [7.318, 4.917, 15.699], [7.441, 3.07, 15.116], [2.296, 1.468, 18.177], [0.149, 3.823, 15.243], [7.689, 9.091, 10.655], [9.71, 9.955, 10.891], [8.663, 0.213, 15.275], [7.965, 8.956, 13.6], [4.821, 7.02, 14.357], [1.01, 8.195, 17.769], [2.06, 0.578, 15.118], [5.778, 0.226, 19.994], [0.574, 5.623, 18.118], [2.455, 2.034, 16.293], [4.879, 0.175, 12.808], [6.087, 0.891, 16.21]]}, "structure_after_r2SCAN": {"cell_angstrom": [10.5, 10.5, 29.0], "elements": "O O O O O Si O Si O O O O Si O Si O Si O Si O O O O Si O Si Si Si O Si O O O Si O Si Si O Si Si O O Si O O Si O Si O O O O O O O Si Si O O O O Si O O O O O O Si O O Si O O O O Hf O Hf Hf Hf Hf O O O O O O O Hf O O O O O O Hf O Hf Hf O O O O O O Hf O O O O Hf O Hf O O O Hf O Hf O O O O Hf O O O O O Hf Hf Hf O O Hf Hf O O Hf O Hf Hf Hf O Ce O O Mg O Mg Ce O Ce O O Ce O Mg O O O Mg O", "tags": "11101000101010011001111111101001000111111101001000110011101000000100001011211122222121222121112122121111212211212121222222112212221211111211211211111111111111111111", "positions_angstrom": [[3.385, 2.081, 9.706], [2.571, 7.335, 9.716], [3.311, 6.802, 11.854], [7.817, 4.798, 8.118], [9.924, 4.379, 13.051], [1.522, 1.25, 6.367], [5.402, 3.393, 7.861], [4.64, 0.647, 6.498], [9.326, 7.868, 19.309], [2.52, 8.545, 5.547], [4.114, 5.05, 9.854], [1.077, 5.396, 6.847], [4.291, 0.691, 9.588], [9.558, 6.74, 8.079], [8.636, 4.002, 6.961], [9.528, 0.976, 9.417], [1.766, 7.242, 11.316], [3.071, 0.876, 6.253], [10.462, 2.067, 8.72], [0.995, 8.607, 11.35], [0.94, 5.916, 11.487], [7.434, 6.8, 9.498], [1.305, 1.006, 11.296], [9.91, 5.461, 11.912], [0.842, 1.843, 13.955], [8.147, 0.155, 13.702], [6.216, 1.858, 14.939], [1.106, 8.886, 6.264], [6.687, 7.137, 12.054], [4.436, 5.568, 5.866], [0.708, 10.421, 5.804], [0.816, 3.021, 9.748], [4.964, 9.688, 5.864], [10.241, 6.297, 6.659], [1.336, 2.779, 5.761], [0.209, 8.982, 16.501], [4.015, 6.594, 10.361], [4.746, 2.478, 14.654], [2.027, 2.345, 10.564], [1.89, 1.604, 12.787], [5.172, 7.662, 10.134], [9.276, 5.195, 10.389], [2.011, 4.146, 6.394], [9.079, 0.678, 12.502], [1.316, 8.785, 7.891], [4.153, 4.334, 8.345], [2.432, 2.978, 12.006], [5.995, 3.208, 6.336], [0.04, 7.7, 5.881], [4.352, 5.691, 7.486], [9.228, 6.879, 12.455], [6.619, 0.81, 13.614], [7.597, 3.036, 6.231], [9.241, 5.176, 5.992], [3.041, 10.074, 9.574], [7.874, 7.391, 13.17], [6.776, 7.787, 10.555], [9.753, 3.099, 7.702], [1.104, 9.396, 15.278], [5.626, 4.54, 5.472], [3.855, 8.33, 7.786], [4.02, 8.399, 6.156], [4.667, 7.1, 5.42], [5.421, 1.825, 5.732], [1.115, 1.322, 7.912], [5.144, 0.401, 10.865], [2.792, 3.655, 7.747], [5.012, 0.698, 8.082], [2.661, 8.774, 8.808], [3.067, 4.83, 5.352], [5.047, 8.805, 13.725], [8.626, 5.834, 9.047], [0.033, 10.261, 17.6], [3.779, 7.659, 17.992], [2.138, 1.657, 23.509], [3.016, 0.601, 13.334], [3.863, 9.14, 19.4], [5.588, 5.216, 19.756], [7.388, 8.054, 23.082], [2.136, 5.468, 21.987], [0.388, 8.056, 23.085], [0.388, 2.804, 23.084], [7.388, 6.581, 21.694], [5.106, 5.123, 15.285], [0.387, 9.306, 21.5], [7.361, 7.579, 17.84], [0.388, 1.333, 21.694], [5.639, 6.909, 23.508], [0.388, 4.056, 21.502], [5.676, 1.154, 18.19], [9.136, 9.348, 23.455], [5.664, 7.933, 19.59], [2.192, 5.177, 19.904], [2.032, 4.622, 15.284], [9.137, 1.657, 23.508], [7.169, 5.114, 17.667], [3.888, 8.054, 23.085], [7.387, 1.332, 21.694], [9.095, 1.289, 18.247], [5.637, 5.468, 21.986], [5.506, 7.712, 16.217], [2.138, 2.767, 19.244], [2.057, -0.042, 19.758], [4.445, 2.717, 17.624], [2.137, 6.908, 23.51], [9.196, -0.074, 19.863], [5.637, 0.219, 21.984], [9.138, 6.907, 23.51], [5.628, 2.63, 19.75], [9.214, 5.167, 16.01], [3.886, 4.054, 21.503], [0.47, 9.106, 19.428], [7.387, 9.305, 21.498], [2.174, 6.488, 18.369], [3.886, 9.304, 21.501], [9.179, 2.637, 19.752], [2.135, 9.349, 23.458], [2.137, 0.219, 21.985], [0.388, 6.582, 21.695], [9.138, 0.22, 21.983], [5.638, 1.658, 23.509], [5.637, 4.1, 23.46], [7.482, 10.231, 17.933], [8.997, 5.18, 19.622], [7.388, 2.804, 23.085], [3.888, 1.332, 21.695], [9.316, 8.143, 16.309], [3.887, 6.581, 21.698], [7.385, 4.055, 21.501], [2.135, 4.099, 23.461], [5.535, 6.574, 18.099], [9.138, 5.468, 21.985], [7.327, 3.8, 19.366], [3.949, 0.029, 17.954], [7.287, 6.712, 14.491], [3.662, 3.572, 15.963], [3.924, 3.79, 19.374], [9.137, 4.098, 23.458], [2.083, 7.883, 19.84], [9.036, 6.262, 17.794], [5.638, 9.35, 23.458], [0.374, 3.799, 19.297], [7.515, 8.914, 19.47], [3.888, 2.804, 23.086], [7.418, 2.328, 17.937], [7.2, 9.038, 16.024], [3.72, 5.129, 17.739], [-0.113, 2.674, 17.522], [7.236, 4.811, 15.571], [7.353, 2.957, 15.063], [2.337, 1.222, 18.078], [0.159, 3.733, 15.292], [7.683, 9.115, 10.572], [9.678, 10.001, 10.936], [8.616, 0.201, 15.222], [8.025, 9.003, 13.431], [4.809, 6.94, 14.311], [0.984, 7.999, 17.574], [2.007, 0.55, 15.084], [5.699, -0.087, 19.857], [0.47, 5.368, 17.958], [2.306, 2.061, 16.249], [4.844, 0.076, 12.773], [6.008, 0.721, 16.109]]}, "run_times": ["melt and quench of 2 cells with the learned potential PET-MAD, 64 runs (164 atoms): 2,116 to 5,305 s each on 4 vCPUs (AMD EPYC, Intel Xeon).", "r²SCAN relaxation, 128 runs (164 atoms): 418 to 20,547 s each on 16 vCPUs (AMD EPYC, Intel Xeon).", "HSE06 single point, 4 runs (164 atoms): 503 to 865 s each on 16 vCPUs (AMD EPYC, Intel Xeon)."]}